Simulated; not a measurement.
{"formula": "CrOCl", "space_group": "Pmmn", "property": "the elastic constants, and the bulk, shear and Young's moduli", "method": {"name": "small strains, starting from the crystal as relaxed in r²SCAN+U+rVV10 (U = 1 eV on Cr)", "program": "our DFT code", "run_in": "r²SCAN+U+rVV10", "as_run": ["Our DFT code strained the relaxed crystal, in r²SCAN+U+rVV10."], "by_quantity": ["bulk modulus: r²SCAN+U+rVV10, Hill's mean"], "in_general": "The cell is strained slightly along each independent direction, its atoms are relaxed, and the elastic constants are read from the stresses, in the ground state's own method and magnetic order. The moduli are Hill's means for a dense polycrystal at 0 K. They say how a perfect crystal gives at first, and nothing of when it yields or breaks. Our DFT code, VASP or ABINIT gives the forces and stresses, and our own scripts fit the constants to them. Outside our DFT code they also relax the atoms, and they correct VASP's stress for its cutoff."}, "caution": "Some of these results are doubtful; see the notes after them.", "structure": {"origin_choice": 2, "cell": {"a": 3.19, "b": 3.858, "c": 7.706}, "sites": [["Cr", "2a", 0.25, 0.25, 0.1091], ["O", "2b", 0.25, 0.75, 0.0538], ["Cl", "2b", 0.25, 0.75, 0.6713]], "relaxed_in": "r²SCAN+U+rVV10 (U = 1 eV on Cr)", "starting_structure": "a calculated one from the Materials Project"}, "values": {"bulk_modulus_in_GPa": 50, "shear_modulus_in_GPa": 36, "Young's_modulus_in_GPa": 87}, "notes_on_the_results": {"notes": ["Our DFT code strained the relaxed crystal, in r²SCAN+U+rVV10.", "Elastic constants in GPa (atoms relaxed under strains of about 1%, x along a and y in the plane of a and b): C₁₁ = 193, C₁₂ = 34.7, C₁₃ = 16.3, C₂₂ = 263, C₂₃ = 12.4, C₃₃ = 34.4, C₄₄ = 14.1, C₅₅ = 16.9, C₆₆ = 62.2.", "A polycrystal, by Hill's mean: bulk modulus 50.0 GPa, shear modulus 35.7 GPa, Young's modulus 86.6 GPa, Poisson's ratio 0.21. The crystal is so anisotropic that the mean is only a rough guide, since Reuss's and Voigt's bounds put the bulk modulus between 31.4 and 68.6 GPa and the shear modulus between 24.3 and 47.1 GPa."]}, "run_times": {"this_calculation": ["Our DFT code, r²SCAN+U+rVV10 relaxation in a fixed cell for the elastic constants, 7 runs (6 atoms, 180 k-points, spin-polarised): from 5 s (1 step) to 12 s (5 steps) on 16 vCPUs (AMD EPYC), summing to 61 s."]}}